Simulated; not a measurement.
{"formula": "SrMg9Pd2", "space_group": "I4_1/amd", "property": "Bader charges", "method": {"name": "r²SCAN, with Bader's analysis of the density", "program": "our DFT code", "known_error": "In our tests on over 100 crystals, our DFT code's and VASP's mean charges of an element differed by 0.01 e in the median, and by about 0.3 e at most, in perchlorates, where our DFT code's match a calculation with all the electrons."}, "notes": ["Sites are numbered by element in the order of the structure's list, and are given only where an element's atoms differ by 0.05 e or more.", "A Bader charge is not an oxidation state: in a salt it's usually smaller, and in an alloy it also counts how the atoms share the space.", "Our own script averages the atoms' charges, and gives any maximum of the density on a bond between two like atoms of a non-metal or metalloid to those atoms.", "Electrons between the atoms, as in an electride, count as an atom's unless the density has a maximum there."], "structure": {"origin_choice": 2, "cell": {"a": 11.796, "c": 7.693}, "sites": [["Sr", "4a", 0, 0.75, 0.125], ["Mg", "4b", 0, 0.25, 0.375], ["Mg", "32i", 0.1235, 0.0514, 0.1948], ["Pd", "8d", 0, 0, 0.5]], "relaxed_in": "r²SCAN", "starting_structure": "a calculated one from the Alexandria database"}, "values": {"mean_charges_e": {"Sr": 1.31, "Mg": 0.88, "Pd": -4.62}, "charges_of_unlike_sites_e": {"Mg1": 1.33, "Mg2": 0.83}, "mean_basin_volumes_Å3": {"Sr": 23.2, "Mg": 14.1, "Pd": 58.9}}, "ground_state": {"method": "r²SCAN", "program": "our DFT code", "energy_above_hull_meV_per_atom": 25, "magnetic_order": "none"}, "run_times": {"this_property": ["Our DFT code, r²SCAN single point with Bader charges (24 atoms, 180 k-points): 30 s on 16 vCPUs (AMD EPYC)."]}}